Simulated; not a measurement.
{"reaction": "[GaBr]2 → 2 GaBr", "what": "Splitting the dimer of gallium monobromide, in the gas", "about": "Each species is calculated as one uncharged molecule in vacuum, in its lowest form found, whatever its form in a real solid, liquid or vapour. Molecules are chosen to fill series, and some have never been made.", "series": ["Splitting the dimer of MBr, in the gas", "Splitting the dimer of GaZ, in the gas"], "method": {"program": "The DFT code, in Gaussian basis sets, with all electrons and scalar relativity (X2C).", "structures": "Shapes, conformers and spins were searched with the learned potential OrbMol-v2. The lowest few of each spin were then relaxed in PBE0-D3(BJ), which also gave the harmonic vibrations. That used x2c-TZVPPall on C and H, and the energies' basis on other atoms.", "energies": "Single points on those structures, each with a search for lower electronic states, in x2c-TZVPPall (quadruple zeta from K on) with added diffuse functions, and with no counterpoise correction. Open shells are unrestricted, and so is a singlet where that lowers it. Each species has the spin that is lowest in ωB97M-V, which is the main method. ωB97M(2) is a double hybrid.", "CCSD(T)": "On restricted Hartree–Fock orbitals, in x2c-TZVPPall, plus MP2's change on going to x2c-QZVPPall with added diffuse functions. Hf to Hg instead have cc-pwCVTZ-PP and cc-pwCVQZ-PP, with core potentials. The valence is correlated, with any shells just under it, and the rest is frozen. It isn't extrapolated to a complete basis.", "thermal_terms": "An ideal gas at 1 bar, of rigid rotors with PBE0-D3(BJ)'s unscaled harmonic vibrations. The entropy of modes under about 100 cm⁻¹ is damped by Grimme's formula. Only one conformer counts, so entropies and free energies of floppy molecules are rough. All the methods share these terms, and the spin–orbit shift.", "charges_and_bond_orders": "Intrinsic charges and spin populations come from the DFT code's own form of intrinsic atomic orbitals, and bond orders are Wiberg–Mayer indices in similar orbitals.", "spin_orbit_coupling": "Only degenerate radicals' first-order lowering is counted, from their PBE0 orbitals, or for a free atom from the DFT code's built-in PBE atom."}, "check_against_measurements": "On 20 measured enthalpies of splitting dimers (halides of Li, Na, K, Al, Ga, In, Sn and Fe, and Al2Me6), ωB97M-V is off by a mean of 5 kJ/mol (3.1%), and passes the marks that were set beforehand. Its changes between like molecules are 14% off, and 28 of the 28 clear ones have the right sign. The other methods' mean errors are PBE0-D3(BJ) 3.7%, r²SCAN-D4 3.7%, ωB97M(2) 2.9%, CCSD(T) 1.5% on 12. CCSD(T)'s leaves out 2 cases with a free Cu atom or opposed spins, withheld by a rule made after this check showed that such values can be far off.", "check_of_the_search": "Of 139 random reactions that were searched again, with 2.5 times the effort and other random starts, 0 of 263 species and 2 of 32 saddles came out over 4 kJ/mol lower. The largest fall in a barrier was 41 kJ/mol (13%). The reaction enthalpies moved by a mean of 0.1 kJ/mol (0.04%). That leaves out 1 whose repeat hadn't ended.", "products_less_reactants": {"enthalpy_at_298_K_kJ_per_mol": {"ωB97M-V": 60.1, "PBE0-D3(BJ)": 67.6, "r²SCAN-D4": 64.3, "ωB97M(2)": 58.6, "CCSD(T)": 59.5}, "agreement": "The 5 values agree on its sign. They span 9 kJ/mol, or 15% of ωB97M-V's.", "its_parts_kJ_per_mol": {"ωB97M-V electronic energy": 62.4, "spin–orbit shift": 0.0, "PBE0-D3(BJ) zero-point energy": -1.0, "heating to 298 K": -1.3}, "PBE0-D3(BJ)_entropy_at_298_K_J_per_mol_K": 127, "ωB97M-V_Gibbs_energy_at_1_bar_kJ_per_mol": {"298 K": 22, "500 K": -6, "700 K": -34}, "D3(BJ)_dispersion's_part_of_PBE0's_value_kJ_per_mol": 9.4}, "ceilings_on_the_rate": {"method": "A rough ceiling, as no path was searched: the equilibrium constant, times the rate at which the two products would rejoin if every collision of hard spheres 5 Å across did so, and at most kT/h. A barrier to rejoining, a change of spin or the need to line up makes the real rate lower, perhaps by powers of ten. It's the forward rate alone, in the high-pressure limit, so a small molecule at a reactor's pressure can be far slower, and a surface far faster. The rates aren't checked against measurements, and an error of 10 kJ/mol changes one 8-fold at 300 °C. The methods share their entropies, whose error can be tenfold too, and isn't in the spread.", "200 °C": {"log10_of_the_rate_per_s": {"ωB97M-V": 9.6, "PBE0-D3(BJ)": 8.7, "r²SCAN-D4": 9.1, "ωB97M(2)": 9.7, "CCSD(T)": 9.6}, "spread_across_methods_in_powers_of_ten": 1.0, "in_ωB97M-V": {"set_by": "the products' parting", "ΔH_kJ_per_mol": 59, "log10_of_the_prefactor_of_exp(−ΔH/RT)_per_s": 16.0}}, "300 °C": {"log10_of_the_rate_per_s": {"ωB97M-V": 10.7, "PBE0-D3(BJ)": 10.1, "r²SCAN-D4": 10.4, "ωB97M(2)": 10.9, "CCSD(T)": 10.8}, "spread_across_methods_in_powers_of_ten": 0.8, "in_ωB97M-V": {"set_by": "the products' parting", "ΔH_kJ_per_mol": 58, "log10_of_the_prefactor_of_exp(−ΔH/RT)_per_s": 16.0}}, "400 °C": {"log10_of_the_rate_per_s": {"ωB97M-V": 11.6, "PBE0-D3(BJ)": 11.0, "r²SCAN-D4": 11.3, "ωB97M(2)": 11.7, "CCSD(T)": 11.6}, "spread_across_methods_in_powers_of_ten": 0.7, "in_ωB97M-V": {"set_by": "the products' parting", "ΔH_kJ_per_mol": 57, "log10_of_the_prefactor_of_exp(−ΔH/RT)_per_s": 16.0}}}, "species": [{"species": "[GaBr]2", "name": "gallium monobromide dimer", "formula": "Br2Ga2", "spin": "singlet", "starts_relaxed": {"by the learned potential": 48, "by DFT, until clearly higher": 4}, "in_PBE0-D3(BJ)": {"bonds_to_the_centre": [{"ligand": "Br", "count": 2, "binds": "bridging", "distances_Å": {"Ga–Br": [2.663, 2.665]}, "sum_of_those_bonds'_orders": 1.19, "ligand's_intrinsic_charge_e": -0.28}], "angles_degrees": {"Br–Ga–Br": [90]}, "distance_between_the_centres_Å": 3.783, "bond_order_between_the_centres": 0.05, "centre's_charge_e": {"intrinsic": 0.28, "Bader": 0.65}, "dipole_moment_D": 0.01, "highest_filled_level_eV": -6.7, "orbital_gap_eV": 4.91, "zero_point_energy_kJ_per_mol": 4.1, "entropy_at_298_K_J_per_mol_K": 377, "strongest_harmonic_infrared_bands_[cm⁻¹,km/mol]": [[168, 127]], "atoms_Å": "Ga 0.000 0.000 0.000; Br -1.388 -2.275 0.025; Ga -0.065 -3.084 2.190; Br 1.324 -0.811 2.164"}}, {"species": "GaBr", "name": "gallium monobromide", "formula": "BrGa", "spin": "singlet", "spins_tried": ["singlet", "triplet"], "starts_relaxed": {"by the learned potential": 14, "by DFT, until clearly higher": 2}, "in_PBE0-D3(BJ)": {"bonds_to_the_centre": [{"ligand": "Br", "count": 1, "distances_Å": {"Ga–Br": 2.367}, "bond_order": 1.15, "relaxed_force_constant_N_per_m": 148, "ligand's_intrinsic_charge_e": -0.32}], "centre's_charge_e": {"intrinsic": 0.32, "Bader": 0.61}, "dipole_moment_D": 2.59, "highest_filled_level_eV": -7.37, "orbital_gap_eV": 5.61, "zero_point_energy_kJ_per_mol": 1.6, "entropy_at_298_K_J_per_mol_K": 252, "strongest_harmonic_infrared_bands_[cm⁻¹,km/mol]": [[260, 57]], "atoms_Å": "Ga 0.000 0.000 0.000; Br -1.954 0.630 1.177"}}], "notes_on_the_results": {"remarks": ["The dimer is bridged by 2 Br."]}, "run_times": ["search over shapes, conformers and spins, with the learned potential OrbMol-v2, 2 runs (2 to 4 atoms): 13 to 27 s each on 4 vCPUs (AMD EPYC).", "PBE0-D3(BJ) relaxations and vibrations, in the DFT code, 2 runs (2 to 4 atoms): 54 to 470 s each on 4 vCPUs (AMD EPYC).", "single points in four functionals, with PBE0's charges and bond orders, in the DFT code, 2 runs (2 to 4 atoms): 25 to 104 s each on 4 vCPUs (AMD EPYC).", "CCSD(T) in a triple-zeta basis, and MP2 in a quadruple-zeta one, in the DFT code (4 atoms): 26 s on 16 vCPUs (AMD EPYC).", "CCSD(T) in a triple-zeta basis, and MP2 in a quadruple-zeta one, in the DFT code (2 atoms): 7 s on 4 vCPUs (AMD EPYC)."]}